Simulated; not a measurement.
{"formula": "LiTlMnBr6", "space_group": "P312", "property": "relaxed structure and formation energy", "method": {"name": "r²SCAN+U+rVV10 (U = 1.7 eV on Mn)", "program": "our DFT code", "known_error": "On oxides and halides with a U in our tests, it missed measured formation enthalpies by 0.03 eV per atom and volumes by 2% on average. Its competing phases and elements may have used any of our builds. Put on one zero, their energies agreed within 0.13 meV per atom in nine of ten, but about one magnetic run in fifty ended in another state."}, "notes": ["A learned potential took the relaxation's first steps, and DFT finished it. No distortion of lower symmetry was looked for, except any that an order of spins or orbitals brings, so the crystal may be unstable against one.", "The values with spin–orbit coupling rest on a further run, with no atom moved and the spins started along c. All the others leave it out. In our tests on six compounds, our DFT code and VASP differed by 0.01 eV per atom on average in the coupling's effect on the formation energy.", "The hull is built from a list of measured and predicted phases of these elements, in the same method. Most of those were relaxed by a learned potential and then loosely by DFT, which in a few left the potential's cell as it was.", "The energies of the metals with a U, and of O₂, F₂ and Cl₂, each have a shift that is fitted to measured formation enthalpies.", "The formation energy is relative to bcc Li, hcp Tl, Mn's fitted energy and solid Br₂.", "Our list of phases has no other structure of this formula, so none was compared.", "Its gap is called direct or indirect in the zone of the magnetic cell, which is twice as large as the crystal's primitive cell and folds its bands.", "In our tests on five chlorides and bromides, the gap in r²SCAN with a U was up to 1.5 eV too narrow.", "r²SCAN+U+rVV10 can choose the wrong magnetic order, or give one to a crystal that really has none."], "values": {"formation_energy_eV_per_atom": -1.011, "energy_above_hull_meV_per_atom": 51, "band_gap_eV": 0.53, "gap_is_direct": false, "least_direct_gap_eV": 0.74, "density_g_per_cm3": 5.16, "volume_Å3_per_atom": 26.66, "magnetic_order": "antiferromagnetic", "kind_of_order_is_decided_in_this_method": true, "net_moment_μB_per_formula_unit": 0.0, "formation_energy_with_spin_orbit_eV_per_atom": -1.0, "band_gap_with_spin_orbit_eV": 0.52, "dimensions_of_bonding": 3, "is_polar": false, "nearest_neighbours_Å": {"Mn–Br": 2.67, "Li–Br": 2.68, "Tl–Br": 2.79}, "neighbours": {"Li": "6 Br at 2.68 Å [LiBr₆ octahedron]", "Tl": "6 Br at 2.79 Å [TlBr₆ octahedron]", "Mn": "6 Br at 2.67 Å [MnBr₆ octahedron]", "Br": "1 Mn at 2.67 Å, 1 Li at 2.68 Å and 1 Tl at 2.79 Å"}, "shortest_distances_of_other_pairs_Å": {"Li–Mn": 3.88}, "lowest_mixture_of_other_formulas": [{"formula": "TlBr3", "space_group": "C2/m", "share_of_atoms": 0.444, "formation_energy_eV_per_atom": -0.577, "structure_is_by_analogy": true}, {"formula": "Li2MnBr4", "space_group": "Cmmm", "share_of_atoms": 0.389, "formation_energy_eV_per_atom": -1.532, "structure_is_from": "the Materials Project"}, {"formula": "MnBr2", "space_group": "P-3m1", "share_of_atoms": 0.167, "formation_energy_eV_per_atom": -1.259, "structure_is_from": "the Materials Project"}], "energy_above_that_mixture_meV_per_atom": 51}, "structure": {"cell": {"a": 6.722, "c": 6.132}, "sites": [["Li", "1a", 0, 0, 0], ["Tl", "1d", "1/3", "2/3", 0.5], ["Mn", "1e", "2/3", "1/3", 0], ["Br", "6l", 0.3337, 0.0127, 0.7517]], "relaxed_in": "r²SCAN+U+rVV10 (U = 1.7 eV on Mn)", "before_relaxation": {"source": "a calculated one from the Alexandria database", "space_group": "P312", "cell": {"a": 6.826, "c": 7.059}, "sites": [["Li", "1a", 0, 0, 0], ["Tl", "1d", "1/3", "2/3", 0.5], ["Mn", "1e", "2/3", "1/3", 0], ["Br", "6l", 0.3603, 0.0517, 0.7967]]}}, "notes_on_the_results": {"notes": ["Through its 6 Br, Li shares edges with 3 Mn, and corners with 6 Tl. Through its 6 Br, Tl shares corners with 6 Li and 6 Mn. Through its 6 Br, Mn shares edges with 3 Li, and corners with 6 Tl.", "Occupations of the d shells' natural orbitals, out of 1 for each spin, with U = 1.7 eV on Mn: Mn, majority 1.00 × 3, 0.99 × 2 and minority 0.10 × 2, 0.03 × 3."]}, "run_times": {"relaxation_and_ground_state": ["The learned potential PET-OMat, first guess at the structure, which DFT may not use (9 atoms): 13 s on 4 vCPUs (AMD EPYC).", "Our DFT code, r²SCAN+U+rVV10 single point, 10 runs (9 atoms, spin-polarised): from 13 s (5×5×5 k-mesh, light settings) to 51 s (96 k-points, light settings) on 4 vCPUs, summing to 4.2 min.", "Our DFT code, r²SCAN+U+rVV10 single point, 9 runs (spin-polarised): from 7 s (9 atoms, 192 k-points, light settings) to 28 s (18 atoms, 96 k-points) on 16 vCPUs, summing to 2.1 min.", "Our DFT code, r²SCAN+U+rVV10 search for the lowest filling of the orbitals (9 atoms, 12 k-points, spin-polarised, light settings): 17 s on 4 vCPUs (AMD EPYC).", "Our DFT code, r²SCAN+U+rVV10 relaxation, 2 runs (9 atoms, spin-polarised): 9 s (96 k-points, 2 steps) and 25 s (81 k-points, 10 steps) on 16 vCPUs.", "Our DFT code, r²SCAN+U+rVV10 single point with band energies, 4 runs (18 atoms, spin-polarised): from 18 s (30 k-points, bands at 11 k-points) to 45 s (96 k-points, bands at 17 k-points) on 16 vCPUs, summing to 2.3 min.", "Our DFT code, r²SCAN+U+rVV10+SOC single point with band energies (18 atoms, 30 k-points, bands at 11 k-points): 39 s on 16 vCPUs (Intel Xeon).", "Together these used 1.8 vCPU-hours."]}}